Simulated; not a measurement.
{"formula": "Zr4SnGe", "space_group": "P4/mcc", "property": "orbital make-up of the electronic states", "method": {"name": "r²SCAN, with Löwdin's projections of the states", "program": "our DFT code", "known_error": "In our tests on 61 crystals, our DFT code and VASP agreed within 0.05 eV on a centre and 1 point on a share nine times in ten, but another choice of orbitals often changes a share by 10 to 60% of itself, and typically moves a centre by 0.1 eV, or by 0.3 for an early metal's d and 0.7 for a metal's p."}, "notes": ["Our DFT code projects the states on free atoms' orbitals, made orthogonal by Löwdin's method, and our own script averages over energy, so counts and shares are approximate.", "A shell's centre is the mean energy of the middle 80% of its filled states, over all its element's atoms, and its marks are the means around their 10% and 90% points. Its count includes its share of the bonds, so a formally empty shell has one too.", "Energies are from the Fermi level, and states are counted down to −17 eV. A shell may have gaps between its marks, so its centre is a mean and needn't be a level. Weight in a distant band can pull a mark far out, and the centre too.", "Densities of states are of both spins, and are converged to about 5%, except beside narrow peaks and in dips. Those at the Fermi level are averaged over about 0.1 eV, so beside a steep edge they take in its tail.", "The rest of the states lies in shells that aren't named, such as most elements' outer s, or in no orbital, as between the atoms. Most metals' empty p shells aren't projected on, so their neighbours' counts and shares take in part of that weight.", "These states are calculated without spin–orbit coupling, which would split Sn 5p."], "structure": {"cell": {"a": 6.797, "c": 5.577}, "sites": [["Zr", "8m", 0.1625, 0.3562, 0], ["Sn", "2a", 0, 0, 0.25], ["Ge", "2c", 0.5, 0.5, 0.25]], "relaxed_in": "r²SCAN", "starting_structure": "a calculated one from the Alexandria database"}, "values": {"filled_shells": {"Zr 4d": {"electrons_per_atom": 3.1, "centre_eV": -1.33, "lower_mark_eV": -4.1, "upper_mark_eV": -0.4}, "Sn 5s": {"electrons_per_atom": 1.3, "centre_eV": -8.01, "lower_mark_eV": -9.8, "upper_mark_eV": -3.6}, "Sn 5p": {"electrons_per_atom": 3.0, "centre_eV": -2.9, "lower_mark_eV": -6.3, "upper_mark_eV": -1.1}, "Ge 4s": {"electrons_per_atom": 1.3, "centre_eV": -8.88, "lower_mark_eV": -10.4, "upper_mark_eV": -5.1}, "Ge 4p": {"electrons_per_atom": 3.0, "centre_eV": -2.88, "lower_mark_eV": -5.5, "upper_mark_eV": -1.2}}, "states_at_the_fermi_level_per_eV_per_atom": 0.48, "mean_states_per_eV_per_atom_in_ranges_from_the_fermi_level": {"−1.5 to 0 eV": 1.11, "−0.3 to 0 eV": 0.57, "0 to 0.3 eV": 0.36, "0 to 1.5 eV": 0.57}, "shares_at_the_fermi_level_percent": {"Zr 4d": 83, "Sn 5p": 4, "Ge 4p": 3, "the rest": 9}, "states_at_the_fermi_level_per_eV_per_atom_of_its_element": {"Zr 4d": 0.59, "Sn 5s": 0.012, "Sn 5p": 0.11, "Ge 4s": 0.007, "Ge 4p": 0.099}}, "ground_state": {"method": "r²SCAN", "program": "our DFT code", "energy_above_hull_meV_per_atom": 56, "magnetic_order": "none"}, "notes_on_the_results": {"notes": ["Within 1.5 eV of the Fermi level the density of states, per eV and atom and averaged over about 0.1 eV, is highest (1.70) at −0.80 eV. It stays above half of that from −1.33 to −0.28 eV. Within 1.5 eV of the Fermi level it is lowest (0.30) at +0.25 eV."]}, "run_times": {"this_property": ["Our DFT code, r²SCAN single point with density of states (12 atoms, 252 k-points, 1,200-point k-mesh for the density of states): 53 s on 16 vCPUs (Intel Xeon)."]}}